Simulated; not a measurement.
{"formula": "LiZnPS4", "space_group": "I-4", "property": "large polarons", "method": {"name": "r²SCAN, by Fröhlich's model and Feynman's solution of it, from the band masses, the Born charges and the vibrations at Γ", "program": "dft", "known_error": "In our tests on six simple semiconductors and halides, the electrons' coupling lay within 20% of the value that follows from measurements in five (listed by Devreese, arXiv:cond-mat/0004497) and was half of it in CuCl (whose measured phonon we took from memory), and holes, edges of d or f bands and compounds of Pb, Bi or Po weren't tested."}, "notes": ["Masses are in electron masses, at the polar phonons' energy from each band edge, and α is the Fröhlich coupling. The model leaves out short-range forces, which can trap a carrier whatever its α.", "Here k is in the reciprocal vectors of the cell that is given.", "The remaining notes are on the crystal's structure and ground state.", "The gap in r²SCAN is typically 20 to 30% too narrow, by our tests."], "structure": {"cell": {"a": 5.772, "c": 8.973}, "sites": [["Li", "2a", 0, 0, 0], ["Zn", "2b", 0, 0, 0.5], ["P", "2c", 0, 0.5, 0.25], ["S", "8g", 0.2095, 0.2764, 0.3659]], "relaxed_in": "r²SCAN", "starting_structure": "a measured one from the Crystallography Open Database"}, "values": {"electron_frohlich_coupling": 1.96, "electron_polaron_binding_meV": 75, "electron_polaron_mass_m_e": 2.0, "hole_frohlich_coupling": 1.73, "hole_polaron_binding_meV": 67, "hole_polaron_mass_m_e": 1.5, "mean_longitudinal_polar_phonon_meV": 37}, "ground_state": {"method": "r²SCAN", "program": "dft", "energy_above_hull_meV_per_atom": 0, "magnetic_order": "none"}, "notes_on_the_results": {"notes": ["ε∞ is 4.53 and ε₀ is 7.25, and 1/ε∞ − 1/ε₀, as a mean over directions, is 0.0829. The longitudinal polar modes that screen most lie between 11 and 72 meV. One mean stands for them only roughly.", "Electrons, at the zone-boundary point k = (0, 0, 1): the conductivity mass is 1.3, and α uses ⟨√m⟩² = 1.4. Summed over the polar modes, α is 1.96, and with a mean phonon of 37 meV the length √(ħ/2mω) is 8.6 Å. The polaron is bound by 75.3 meV, and its mass is 2.0.", "Holes, at the zone-boundary point k = (0.5, 0.5, 0): the conductivity mass is 1.0, and α uses ⟨√m⟩² = 1.1. Summed over the polar modes, α is 1.73, and with a mean phonon of 38 meV the length √(ħ/2mω) is 9.7 Å. The polaron is bound by 66.6 meV, and its mass is 1.5."]}, "run_times": {"this_property": ["r²SCAN DFPT Γ-point phonons, permittivity and Born charges with their ground state (7 atoms, 4×4×4 k-mesh, further k-points of its own for the field's response): 12 s on 16 vCPUs (AMD EPYC).", "r²SCAN single point with band energies, 2 runs (7 atoms, 4×4×4 k-mesh): 10 s (bands at 49 k-points) and 13 s (bands at 91 k-points) on 4 vCPUs (AMD EPYC).", "Together these used 4.7 vCPU-minutes."]}}